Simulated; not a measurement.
{"formula": "NiRuZnSn", "space_group": "F-43m", "property": "optical response and colour of a metal", "method": {"name": "r²SCAN", "program": "dft", "known_error": "In our tests on 21 metals, its reflectance near 633 nm missed the measured one by 4 percentage points in the median, but by 19 to 28 in copper, TiN and AuAl₂, and in an earlier test by 38 in VN."}, "notes": ["The spectrum is that of independent particles, without local fields or spin–orbit coupling. The free electrons' damping isn't calculated, but taken as 0.1 eV. The transitions between bands are smeared by 0.1 eV, and their lifetimes, which would smooth peaks and dips, are left out.", "A reflectance is a flat surface's at normal incidence, and the colour is that of its mirror reflection in daylight. They and ε are means over polarisations. The film is free-standing and has that mean ε, and the sunlight is AM1.5G. The sphere is far smaller than the wavelength, and a value for a range is a mean over photon energy.", "The lowest plasmon is taken as the first energy at which ε₁ rises through zero with an ε₂ under 2, or under 5 if that zero is sharp. The strongest peak of energy loss can lie far higher. Over 8 eV ε₁ often grazes zero, so the plasmon can be many eV wide, and another zero could have counted. Its energy hasn't been tested against measurement."], "structure": {"cell": {"a": 6.109}, "sites": [["Ni", "4a", 0, 0, 0], ["Ru", "4b", 0.5, 0.5, 0.5], ["Zn", "4c", 0.25, 0.25, 0.25], ["Sn", "4d", 0.75, 0.75, 0.75]], "relaxed_in": "r²SCAN", "starting_structure": "a calculated one from the Open Quantum Materials Database"}, "values": {"unscreened_plasma_energy_of_free_electrons_eV": 5.0, "lowest_plasmon_eV": 18.19, "interband_onset_eV": null, "reflectance_percent": {"450 nm": 44, "550 nm": 43, "633 nm": 54, "650 nm": 56}, "permittivity_at_633_nm": {"ε1": -4.0, "ε2": 14}, "interband_ε2": {"0.5 eV": 48, "0.75 eV": 26, "1 eV": 22, "1.25 eV": 19, "1.5 eV": 19, "2 eV": 13, "3 eV": 9.7, "5 eV": 10}, "plasmonic_quality_−ε1/ε2_at_633_nm": 0.28, "colour_CIELAB": {"L*": 73, "a*": 5, "b*": 2, "C*": 6}, "sunlight_absorbed_by_an_opaque_piece_percent": 45, "daylight_through_a_10_nm_film_percent": 35, "absorption_of_a_small_sphere_in_water_um2_per_um3": {"400 to 700 nm": 20, "700 to 1350 nm": 6.7}, "mean_interband_ε2_from_800_to_2500_nm": 24}, "ground_state": {"method": "r²SCAN", "program": "dft", "energy_above_hull_meV_per_atom": 87, "magnetic_order": "none"}, "notes_on_the_results": {"notes": ["The mean ε₁ first rises through zero at 1.46 eV, but with an ε₂ of 19 that is too damped to count as a plasmon. The lowest zero that is sharp, or has little loss, is the plasmon at 18.19 eV.", "Up to 8 eV, the mean ε₂ of the transitions between bands has local peaks of 11 at 4.9 eV and 16 at 6.8 eV. It is already over 1 at 0.3 eV, the lowest energy that is looked at, so no onset is given. A clear window, in which it stays under 1 just above the plasmon, is looked for only where the plasmon lies under 5 eV.", "Between 0.5 and 5 eV, a small sphere of it in water absorbs with its most prominent peak at 3.68 eV, where its cross-section for each volume is 35 μm² per μm³ and ε is 1.8 + 7.4i. The sphere's plasmon needs ε₁ near −3.5 and a small ε₂."]}, "run_times": {"this_property": ["r²SCAN single point with independent-particle optics (4 atoms, 1,024 k-points, 60 bands, k·p interpolation between the k-points): 31 s on 4 vCPUs (Intel Xeon)."]}}